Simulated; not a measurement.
{"formula": "Cs3MnO3", "space_group": "P-1", "property": "surface energy and band edges", "of": {"face": "(0 1 1)", "termination": "Cs, with Cs at 0.11 Å and Cs at 0.32 Å beneath it as cut"}, "method": {"name": "r²SCAN+U (U = 1.7 eV on Mn) on a slab, with HSE06 for the band edges that are marked so", "program": "dft", "known_error": "Magnets with a gap are untested, and on ten faces of other crystals ionisation energies were on average 0.8 eV too low in r²SCAN and 0.4 eV off in HSE06, and up to 1.7 and 1.1 too low. No slab in those tests had a U."}, "notes": ["The slab was started in the crystal's magnetic order, and no other was tried at the face.", "The moments are sizes, for each element's outermost atoms, however deep those lie. Each is within a sphere whose radius is about 0.4 of its atom's shortest bond, so a change in that bond at the face changes the value by that alone.", "The cut breaks 9.8 Cs–O (3.11 to 3.59 Å) bonds per nm², for the two new faces together.", "In the slab's middle, the orbitals that have a U started from the crystal's own filling. Near its faces they went on from a thinner slab's, which had started from that too. The free atoms were slightly shaken. The outer ions' other fillings weren't searched, and one may lie lower.", "The slab is bare and stoichiometric. A learned potential (PET-OMat) chose its cut and starting positions, from which r²SCAN+U relaxed it, with its middle held. A reconstruction may have been missed.", "The remaining notes are on the crystal's structure and ground state.", "In our tests on oxides, the gap in r²SCAN with a U missed measured ones by 0.5 eV on average, and was about as often too wide as too narrow.", "r²SCAN+U can choose the wrong magnetic order, or give one to a crystal that really has none."], "caution": "Some of these results are doubtful; see the notes after them.", "structure": {"cell": {"a": 6.985, "b": 7.404, "c": 7.367, "alpha": 78.3, "beta": 63.3, "gamma": 89.5}, "sites": [["Cs", "2i", 0.0098, 0.1581, 0.1455], ["Cs", "2i", 0.432, 0.9542, 0.2912], ["Cs", "2i", 0.4607, 0.5345, 0.7484], ["Mn", "2i", 0.006, 0.6476, 0.3392], ["O", "2i", 0.141, 0.5998, 0.5243], ["O", "2i", 0.2219, 0.2292, 0.6764], ["O", "2i", 0.2382, 0.7759, 0.0948]], "relaxed_in": "r²SCAN+U (U = 1.7 eV on Mn)", "starting_structure": "a calculated one from the Open Quantum Materials Database", "slab": {"atoms": 42, "thickness_A": 16.3, "surface_cell": {"a": 6.98, "b": 9.33, "gamma": 110.4}}}, "values": {"surface_energy_J_per_m2": 0.13, "ionisation_energy_eV": 1.78, "electron_affinity_eV": -0.29, "ionisation_energy_hse06_eV": 2.49, "electron_affinity_hse06_eV": -0.68, "tensile_surface_stress_averaged_over_directions_N_per_m": 0.5, "outer_atoms_move_out_from_slab_middle_A": {"Cs": 0.0}, "moment_within_spheres_of_topmost_atoms_μB": {"Mn": 3.15}, "their_moment_within_spheres_in_the_crystal_μB": {"Mn": 3.14}}, "ground_state": {"method": "r²SCAN+U", "program": "dft", "energy_above_hull_meV_per_atom": 0, "magnetic_order": "antiferromagnetic"}, "notes_on_the_results": {"notes": ["The ionisation energy lies outside the usual range, so it may be wrong.", "The face is weakly bound and r²SCAN+U lacks long-range dispersion forces, so its surface energy may be too low.", "The slab's lowest empty level lies 0.6 eV below the crystal's conduction band. It isn't counted as a state of the face, since it is bound by under 0.7 eV, if at all, and so probably spreads into the vacuum.", "In HSE06 the crystal and the slab may have their open shells in different states, so its band edges are less sure."]}, "run_times": {"this_property": ["The learned potential PET-OMat, first guess at the structure, which DFT may not use (14 atoms): 10 s on 4 vCPUs (AMD EPYC).", "The learned potential PET-OMat, screening and relaxations of candidate slabs, 3 runs (at most 96 atoms): from 48 s (1 face) to 9.8 min (16 faces) on 16 vCPUs (AMD EPYC), summing to 12 min.", "r²SCAN+U relaxation in a fixed cell, 10 runs (spin-polarised): from 24 s (14 atoms, 36 k-points, 5 steps) to 2.6 min (42 atoms, 9 k-points, cell with vacuum, 7 steps) on 16 vCPUs (Intel Xeon), summing to 14 min.", "r²SCAN+U single point, 13 runs (spin-polarised): from 19 s (28 atoms, 9 k-points, cell with vacuum) to 2.4 min (42 atoms, 20 k-points, cell with vacuum) on 16 vCPUs, summing to 9.9 min.", "r²SCAN+U single point with band energies, 3 runs (42 atoms, spin-polarised, cell with vacuum): from 2.1 min (9 k-points, bands at 20 k-points) to 5.2 min (20 k-points, bands at 20 k-points) on 16 vCPUs (Intel Xeon), summing to 10 min.", "r²SCAN+U single point with band energies (14 atoms, 3×3×3 k-mesh, bands at 1 k-point, spin-polarised): 50 s on 4 vCPUs (Intel Xeon).", "HSE06 single point with band energies (14 atoms, 3×3×3 k-mesh, bands at 3 k-points, spin-polarised): 58 s on 16 vCPUs (Intel Xeon).", "HSE06 single point, 3 runs (28 atoms, spin-polarised, cell with vacuum): from 15 min (4 k-points) to 49 min (9 k-points) on 16 vCPUs, summing to 84 min.", "Together these used 35 vCPU-hours.", "These runs were for 3 cuts of its faces together."]}}